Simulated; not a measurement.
{"formula": "ZrAl2B6", "space_group": "P6/mmm", "property": "electric field gradients and quadrupole couplings", "method": {"name": "r²SCAN", "program": "dft", "known_error": "In our tests on 74 crystals, 83 quadrupole couplings of various elements lay typically 10% from the measured ones, and within 25% four times in five, though small ones can be far off."}, "notes": ["The gradients are for atoms at rest. Vzz is the tensor's principal value of largest size. A coupling is the size of eQVzz/h, for the isotope's tabulated quadrupole moment Q (Stone, IAEA, INDC(NDS)-0833, 2021)."], "caution": "Some of these results are doubtful; see the notes after them.", "structure": {"cell": {"a": 5.283, "c": 3.412}, "sites": [["Zr", "1a", 0, 0, 0], ["Al", "2c", "1/3", "2/3", 0], ["B", "6k", 0.3377, 0, 0.5]], "relaxed_in": "r²SCAN", "starting_structure": "a calculated one from the Alexandria database"}, "values": {"sites": {"Zr": {"Vzz_1e21_V_per_m2": 0.36, "asymmetry": 0.0, "isotope": "91Zr", "quadrupole_coupling_size_MHz": 1.53, "highest_NQR_line_MHz": 0.459}, "Al": {"Vzz_1e21_V_per_m2": 0.76, "asymmetry": 0.0, "Vzz_axis": "along c", "isotope": "27Al", "quadrupole_coupling_size_MHz": 2.71, "highest_NQR_line_MHz": 0.812}, "B": {"Vzz_1e21_V_per_m2": 1.0, "asymmetry": 0.82, "isotope": "11B", "quadrupole_coupling_size_MHz": 0.981, "highest_NQR_line_MHz": 0.542}}}, "ground_state": {"method": "r²SCAN", "program": "dft", "energy_above_hull_meV_per_atom": 95, "magnetic_order": "none"}, "notes_on_the_results": {"notes": ["By Löwdin's projections, Al's p orbital along the axis of Vzz holds 0.42 electrons, and the two across it 0.51 each on average. These counts move charge from anions to cations, so they compare only between sites with like neighbours, and to about 0.03 electron. In our tests an imbalance of under 0.2 electron followed the gradient poorly.", "At Zr and B, a coarser mesh of k-points may change the gradient by up to a quarter, or by 0.04 × 10²¹ V/m² where it is small.", "Where the asymmetry is near 1, Vzz's sign and axis say little."]}, "run_times": {"this_property": ["r²SCAN single point with electric field gradients (9 atoms, 6,144 k-points): 5 s on 16 vCPUs (AMD EPYC).", "r²SCAN single point with electric field gradients (9 atoms, 2,736 k-points): 16 s on 4 vCPUs (Intel Xeon).", "r²SCAN single point (9 atoms, 1,500 k-points): 10 s on 4 vCPUs (Intel Xeon).", "Together these used 3.1 vCPU-minutes."]}}